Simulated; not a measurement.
{"formula": "C16H18N4O4", "space_group": "P-1", "property": "orbital make-up of the electronic states", "method": {"name": "r²SCAN+rVV10, with Löwdin's projections of the states", "program": "our DFT code", "known_error": "In our tests on 61 crystals, our DFT code and VASP agreed within 0.05 eV on a centre and 1 point on a share nine times in ten, but another choice of orbitals often changes a share by 10 to 60% of itself, and typically moves a centre by 0.1 eV, or by 0.3 for an early metal's d and 0.7 for a metal's p."}, "notes": ["Our DFT code projects the states on free atoms' orbitals, made orthogonal by Löwdin's method, and our own script averages over energy, so counts and shares are approximate.", "A shell's centre is the mean energy of the middle 80% of its filled states, over all its element's atoms, and its marks are the means around their 10% and 90% points. Its count includes its share of the bonds, so a formally empty shell has one too.", "What a shell has below the lowest energy that is counted, as in the 2s bands of N, O and F, is left out, so its count can be short.", "Energies are from the valence-band top, and states are counted down to −12 eV. A shell may have gaps between its marks, so its centre is a mean and needn't be a level. Weight in a distant band can pull a mark far out, and the centre too.", "The shares of the highest filled and the lowest empty state are means over any states that are degenerate with them. Those within 0.3 eV can differ, since a flatter band nearby can outweigh that state.", "The rest of the states lies in shells that aren't named, such as most elements' outer s, or in no orbital, as between the atoms."], "caution": "The crystal's structure or ground state is in some doubt; see the notes after the results.", "structure": {"cell": {"a": 5.083, "b": 6.973, "c": 11.291, "alpha": 99.08, "beta": 104.75, "gamma": 101.66}, "sites": [["C", "2i", 0.0606, 0.3612, 0.2069], ["C", "2i", 0.1838, 0.0613, 0.1787], ["C", "2i", 0.1988, 0.4298, 0.124], ["C", "2i", 0.2535, 0.1621, 0.6319], ["C", "2i", 0.3226, 0.1169, 0.0929], ["C", "2i", 0.328, 0.3051, 0.0644], ["C", "2i", 0.3959, 0.4547, 0.5324], ["C", "2i", 0.4293, 0.2512, 0.5559], ["H", "2i", 0.047, 0.5455, 0.7466], ["H", "2i", 0.1213, 0.9135, 0.6791], ["H", "2i", 0.172, 0.9156, 0.2025], ["H", "2i", 0.2017, 0.5785, 0.1064], ["H", "2i", 0.1805, 0.439, 0.4748], ["H", "2i", 0.3508, 0.7397, 0.3945], ["H", "2i", 0.3844, 0.1425, 0.4677], ["H", "2i", 0.4281, 0.3461, -0.0051], ["H", "2i", 0.4224, 0.5573, 0.6211], ["O", "2i", 0.145, 0.2569, 0.6978], ["O", "2i", 0.2341, 0.9676, 0.6227], ["N", "2i", 0.0535, 0.18, 0.233], ["N", "2i", 0.4392, 0.9726, 0.0388]], "relaxed_in": "r²SCAN+rVV10", "starting_structure": "a measured one from the Crystallography Open Database"}, "values": {"filled_shells": {"C 2p": {"electrons_per_atom": 2.7, "centre_eV": -4.82, "lower_mark_eV": -9.4, "upper_mark_eV": -1.4}, "H 1s": {"electrons_per_atom": 0.7, "centre_eV": -5.28, "lower_mark_eV": -9.7, "upper_mark_eV": -1.9}, "O 2p": {"electrons_per_atom": 4.7, "centre_eV": -3.3, "lower_mark_eV": -7.7, "upper_mark_eV": -0.4}, "N 2p": {"electrons_per_atom": 3.3, "centre_eV": -4.06, "lower_mark_eV": -8.8, "upper_mark_eV": -0.5}}, "shares_within_0.3_eV_of_the_valence_band_top_percent": {"N 2p": 40, "O 2p": 35, "C 2p": 11, "H 1s": 2, "the rest": 13}, "shares_within_0.3_eV_of_the_conduction_band_bottom_percent": {"C 2p": 50, "N 2p": 47, "the rest": 2}, "shares_of_the_highest_filled_state_percent": {"N 2p": 64, "C 2p": 12, "O 2p": 4, "H 1s": 1, "the rest": 19}, "shares_of_the_lowest_empty_state_percent": {"C 2p": 51, "N 2p": 46, "the rest": 3}}, "ground_state": {"method": "r²SCAN+rVV10", "program": "our DFT code", "energy_above_hull_meV_per_atom": 216, "magnetic_order": "none"}, "notes_on_the_results": {"notes": ["The remaining notes are on the crystal's structure and ground state.", "Its volume ends 6% smaller than in the measured structure from which it began. The calculation leaves out thermal and zero-point expansion.", "In our tests on crystals of molecules, so narrow a gap in r²SCAN+rVV10 was typically 25 to 40% narrower than HSE06's, which may itself be too narrow."]}, "run_times": {"this_property": ["Our DFT code, r²SCAN+rVV10 single point with density of states (42 atoms, 60 k-points, 594-point k-mesh for the density of states): 2.3 min on 16 vCPUs (Intel Xeon)."]}}